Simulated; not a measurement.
{"what": "The least recoil energy that knocks MoBr off a surface, as in sputtering and in the ion step of plasma atomic layer etching", "surface": "bare Mo(110), then modified (added Br: 3 in the cell, or 3.6 per nm²)", "kick": "It's given to the group MoBr, led by its Mo, with ligands that it shared with its neighbours, along the outward normal. All its atoms get the same velocity, whereas a real collision usually hits one. Of a recoil of the Mo alone, only 55% would be the motion of the group as a whole, so its threshold could be quite different.", "series": "Other records change the material, its ending, the modifier, its coverage, the kicked atoms or the angle.", "method": "Born–Oppenheimer molecular dynamics in plane-wave PAW DFT, with r²SCAN in VASP, a cutoff of 400 eV and no dipole correction. It has a shifted 2×2 mesh, Gaussian smearing of 0.2 eV, whose free energy it follows, and the PAW files Br and Mo.", "search": "The kicked atoms are given one common velocity, and the rest start still, at 0 K. Velocity Verlet moves them on VASP's forces, with no thermostat and a time step that keeps each move under about 0.1 Å. As bonds stretch, the electrons are solved again from spin-polarised starts, and a lower state is taken. A trial near the threshold then goes back to about where that state became the lower. The energy that it still gains is added to the outward motion of the kicked atoms and their ligands. A trial ends once the leading atom has turned back, or has come clear, with whatever it carries, by 2.5 Å more than the covalent radii's sum and at least 4 Å, or by 0.8 Å less once it's over the whole slab and pulled by under 0.2 eV/Å. One that does neither in 1.6 ps or 700 steps, or that nears the slab's next image, counts as not leaving. One that is clear counts as leaving if it has energy to spare. That is its kinetic energy along the normal, less the binding that remains and the numerical drift of the total energy, of which a hot molecule, or one with atoms that weren't kicked, is charged only its rise's share. The binding comes from the slab and the fragment calculated apart, each neutral and as it stands. Kicks are tried until one that takes it off and one that doesn't lie within 6%. That assumes that a stronger kick never does less, which can fail where the atom runs into others or can take them with it. Where that seemed likely, a weaker kick was tried too.", "limits": "This is one site and one direction, and counts only the first flight. What leaves is taken to be neutral, and the electrons stay in their lowest state that was found. Their total spin is free to change, which a real flight may be too quick for, and would then cost more. There are no vibrations, which would spread the threshold, and no spin–orbit coupling, which would lower it for a heavy open-shell atom. It isn't the ion energy at which sputtering begins, since an ion passes on only part of its energy, and that has to be turned outwards.", "check_against_measurements": "Three thresholds in r²SCAN were checked against electron-beam damage. A threshold's largest part is the energy to free an atom, which was checked by 24 elements' cohesive energies, without zero-point or spin–orbit terms. In r²SCAN those are a mean of 0.36 eV (6%) off, and the differences between elements 0.51 eV (25%), of which 94% have the right sign. The three thresholds meet the marks that were set beforehand, but those differences miss theirs, of 20%, so a comparison between elemental solids is rough. Mo's own cohesive energy is 5.70 eV, 16.5% under the measured one (Kittel, 2005). Its bonds to other elements weren't checked.", "slab": "Mo₆₀Br₃, over 84 Å². The slab was cut from the bulk crystal, with 5 atomic layers. The lowest 2 are held at the bulk's places. The modified layer is the lowest, in r²SCAN+rVV10 in our DFT code, of those that learned potentials proposed after 7,891 trial structures. A plasma leaves a layer that is less ordered, and often thicker. Its lattice is r²SCAN+rVV10's, from our DFT code. Its free atoms were relaxed in r²SCAN in VASP, to a largest force of 0.02 eV/Å.", "threshold_in_r²SCAN": {"eV": 9.49, "between_eV": [9.236, 9.744], "found": "as the middle of those two kicks, to within 2.7%", "the_Mo_leaves_just_above_it_as": "MoBr", "ratio_to_the_frozen_removal_energy": 1.14}, "the_kicked_atoms": {"about": "In r²SCAN, before the kick. Bonds are judged by distance, up to 1.25 times the covalent radii's sum, but none is counted between a compound's cations, and only one for an H on a non-metal. Bader's charges scatter by about 0.1 e between like atoms.", "kicked_mass_Da": 175.9, "depth_of_the_Mo_under_the_highest_atom_Å": 2.07, "bonds_to_the_rest_Å": {"Mo–Mo": [2.56, 2.62, 2.67, 2.69, 2.83, 2.88, 3.05, 3.15, 3.15, 3.19], "Br–Mo": [2.73, 2.73]}, "bonds_within_the_group_Å": {"Mo–Br": [2.66]}, "Bader_charges_e": {"the_kicked_Mo": 0.11, "the_whole_group": -0.43, "mean_of_the_atoms_that_hold_it": {"Mo": 0.06}}}, "frozen_removal_energy": {"about": "The energy to take the kicked atoms far away with every atom frozen, theirs and the slab's, as single points on the r²SCAN structure. The slab and the free atoms are each neutral, and each the lowest that a few starting spins led to. The other methods start from r²SCAN's electronic states, and only rVV10 has long-range dispersion. Nothing relaxes, so it's more than a desorption energy.", "eV": {"r²SCAN": 8.35, "r²SCAN+rVV10": 8.93, "PBEsol": 9.93, "RPBE": 7.57}, "the_methods": "agree that it costs energy", "spread_eV": 2.36, "spread_%_of_r²SCAN's": 28.3, "moments_in_r²SCAN_μB": {"free MoBr": 5, "the slab that is left": 0.28}}, "trials_in_r²SCAN": [{"kick_eV": 9.236, "outcome": "the Mo turned back", "after_fs": 636, "steps_calculated": 124, "highest_rise_of_the_group's_centre_Å": 3.93, "gained_by_changes_of_spin_state_eV": 0.02, "drift_of_the_total_energy_%_of_the_kick": -0.3}, {"kick_eV": 9.744, "outcome": "MoBr leaves", "after_fs": 319, "steps_calculated": 73, "highest_rise_of_the_group's_centre_Å": 4.54, "kinetic_energy_along_the_normal_eV": 0.22, "binding_that_remains_eV": 0.15, "spare_eV": 0.08, "gained_by_changes_of_spin_state_eV": 0.02, "drift_of_the_total_energy_%_of_the_kick": -0.2}, {"kick_eV": 10.28, "outcome": "MoBr leaves", "after_fs": 276, "steps_calculated": 68, "highest_rise_of_the_group's_centre_Å": 4.77, "kinetic_energy_along_the_normal_eV": 0.7, "binding_that_remains_eV": 0.13, "spare_eV": 0.58, "gained_by_changes_of_spin_state_eV": 0.02, "drift_of_the_total_energy_%_of_the_kick": -0.1}, {"kick_eV": 11.98, "outcome": "MoBr leaves", "after_fs": 218, "steps_calculated": 66, "highest_rise_of_the_group's_centre_Å": 5.09, "kinetic_energy_along_the_normal_eV": 2.49, "binding_that_remains_eV": 0.11, "spare_eV": 2.4, "gained_by_changes_of_spin_state_eV": 0.03, "drift_of_the_total_energy_%_of_the_kick": -0.1}], "the_slowest_flight_that_left": {"about": "In r²SCAN, after the kick of 9.744 eV. The rise, the kinetic energy and the pull are along the normal, for the centre of mass of the kicked atoms with any ligands that hung on them, less any that have broken away. Their moment is that within the PAW spheres, which hold only part of it.", "columns": ["fs", "rise_Å", "kinetic_energy_eV", "the_cell's_potential_energy_eV", "pull_back_eV_per_Å", "moment_μB"], "rows": [[16.39, 0.52, 8.65, 1.08, 3.26, 0.0], [34.19, 1.04, 6.86, 2.74, 3.53, 0.0], [53.6, 1.54, 5.26, 4.09, 2.88, 2.41], [75.13, 2.03, 4.08, 5.05, 2.29, 3.22], [99.18, 2.5, 3.01, 5.93, 2.22, 3.51], [130.12, 3.01, 1.95, 6.86, 1.96, 3.7], [169.7, 3.51, 1.07, 7.75, 1.56, 3.9], [229.36, 4.03, 0.45, 8.09, 0.78, 4.04], [313.36, 4.51, 0.22, 8.25, 0.22, 4.05]], "hardest_pull_eV_per_Å": 3.53, "at_a_rise_of_Å": 1.04, "as_MoBr_comes_clear": {"angle_from_the_normal_deg": 4, "kinetic_energy_of_its_sideways_motion_eV": 0.0, "kinetic_energy_of_its_rotation_and_vibration_eV": 0.6, "kinetic_energy_of_the_slab_eV": 0.61, "largest_move_of_an_atom_of_the_slab_Å": 0.26}}, "tests_of_the_method": {"The frozen removal energy in r²SCAN on a shifted 4×4 mesh": {"eV": 8.38, "difference_eV": 0.04, "difference_%": 0.4}, "The frozen removal energy in r²SCAN with harder or semicore PAW files at 600 eV": {"eV": 8.2, "difference_eV": -0.15, "difference_%": -1.8}}, "structure": {"about": "In Å, with atoms counted from 0.", "cell": [[10.428, 0.0, 0.0], [-3.792, 8.044, 0.0], [0.0, 0.0, 24.9]], "symbols": ["Mo", "Mo", "Mo", "Mo", "Mo", "Mo", "Mo", "Mo", "Mo", "Mo", "Mo", "Mo", "Mo", "Mo", "Mo", "Mo", "Mo", "Mo", "Mo", "Mo", "Mo", "Mo", "Mo", "Mo", "Mo", "Mo", "Mo", "Mo", "Mo", "Mo", "Mo", "Mo", "Mo", "Mo", "Mo", "Mo", "Mo", "Mo", "Mo", "Mo", "Mo", "Mo", "Mo", "Mo", "Mo", "Mo", "Mo", "Mo", "Mo", "Mo", "Mo", "Mo", "Mo", "Mo", "Mo", "Mo", "Mo", "Mo", "Mo", "Mo", "Br", "Br", "Br"], "positions": [[-0.474, 4.692, 2.0], [0.0, 7.373, 2.0], [1.422, 0.67, 2.0], [1.896, 3.352, 2.0], [2.37, 6.033, 2.0], [4.266, 2.011, 2.0], [4.74, 4.692, 2.0], [5.214, 7.373, 2.0], [6.636, 0.67, 2.0], [7.11, 3.352, 2.0], [-2.844, 6.033, 2.0], [-0.948, 2.011, 2.0], [0.948, 5.362, 4.223], [5.214, 0.0, 4.223], [2.844, 1.341, 4.223], [3.318, 4.022, 4.223], [3.792, 6.703, 4.223], [5.688, 2.681, 4.223], [6.162, 5.362, 4.223], [0.0, 0.0, 4.223], [8.058, 1.341, 4.223], [-1.896, 4.022, 4.223], [-1.422, 6.703, 4.223], [0.474, 2.681, 4.223], [2.367, 6.034, 6.457], [6.638, 0.666, 6.442], [4.269, 2.009, 6.458], [4.735, 4.696, 6.439], [5.217, 7.372, 6.458], [7.107, 3.352, 6.457], [-2.842, 6.028, 6.442], [1.419, 0.671, 6.457], [-0.952, 2.015, 6.439], [-0.471, 4.691, 6.458], [-0.004, 7.378, 6.44], [1.898, 3.347, 6.442], [3.793, 6.69, 8.687], [8.065, 1.353, 8.696], [5.673, 2.698, 8.643], [6.165, 5.364, 8.707], [-0.015, 0.017, 8.643], [-1.895, 4.009, 8.687], [-1.415, 6.715, 8.696], [2.845, 1.328, 8.687], [0.477, 2.683, 8.707], [0.933, 5.379, 8.643], [5.217, 0.002, 8.707], [3.325, 4.034, 8.696], [5.171, 7.4, 10.814], [-0.877, 1.913, 10.872], [7.069, 3.383, 10.842], [-2.846, 6.089, 10.758], [1.381, 0.701, 10.842], [-0.517, 4.718, 10.814], [0.071, 7.275, 10.872], [4.223, 2.037, 10.814], [1.894, 3.408, 10.757], [2.329, 6.064, 10.842], [6.634, 0.727, 10.758], [4.811, 4.594, 10.872], [3.128, 0.727, 12.939], [8.815, 3.409, 12.939], [4.076, 6.09, 12.939]], "held_atoms": [0, 1, 2, 3, 4, 5, 6, 7, 8, 9, 10, 11, 12, 13, 14, 15, 16, 17, 18, 19, 20, 21, 22, 23], "kicked_atoms": [49, 61], "direction_of_the_kick": [0, 0, 1], "moves_of_over_0.2_Å_by_the_end_of_the_trial_at_9.744_eV": {"Mo 48": [0.01, -0.21, -0.1], "Mo 49": [-0.7, 1.5, 4.82], "Mo 52": [0.15, -0.18, -0.1], "Br 60": [-0.17, 0.05, 0.12], "Br 61": [0.94, -1.84, 4.21], "Br 62": [0.05, 0.16, 0.15]}}, "run_times": ["r²SCAN relaxation in VASP (63 atoms): 1,424 s on 32 vCPUs (AMD EPYC).", "single point in VASP (r²SCAN), 9 runs (61 to 63 atoms): 168 to 1,704 s each on 32 vCPUs (AMD EPYC, Intel Xeon).", "single points of a free atom or molecule in VASP, in several spin states (r²SCAN), 5 runs (2 atoms): 249 to 629 s each on 16 vCPUs (AMD EPYC).", "a leg of a r²SCAN trajectory in VASP, 14 runs (63 atoms): 1,612 to 9,156 s each on 32 vCPUs (AMD EPYC, Intel Xeon).", "single points in VASP (r²SCAN, r²SCAN+rVV10, PBEsol, RPBE), 2 runs (61 to 63 atoms): 341 to 567 s each on 32 vCPUs (AMD EPYC).", "single points of a free atom or molecule in VASP, in several spin states (r²SCAN, r²SCAN+rVV10, PBEsol, RPBE) (2 atoms): 448 s on 16 vCPUs (Intel Xeon).", "r²SCAN single point in VASP, with Bader's charges by critic2 (63 atoms): 129 s on 32 vCPUs (AMD EPYC)."]}